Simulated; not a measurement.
{"formula": "Hf2CuAuGa2", "space_group": "P3m1", "property": "Bader charges", "method": {"name": "r²SCAN, with Bader's analysis of the density", "program": "our DFT code", "known_error": "In our tests on over 100 crystals, our DFT code's and VASP's mean charges of an element differed by 0.01 e in the median, and by about 0.3 e at most, in perchlorates, where our DFT code's match a calculation with all the electrons."}, "notes": ["Sites are numbered by element in the order of the structure's list, and are given only where an element's atoms differ by 0.05 e or more.", "A Bader charge is not an oxidation state: in a salt it's usually smaller, and in an alloy it also counts how the atoms share the space.", "Our own script averages the atoms' charges, and gives any maximum of the density on a bond between two like atoms of a non-metal or metalloid to those atoms.", "Electrons between the atoms, as in an electride, count as an atom's unless the density has a maximum there.", "The values leave out spin–orbit coupling."], "structure": {"cell": {"a": 4.248, "c": 6.586}, "sites": [["Hf", "1a", 0, 0, 0], ["Hf", "1a", 0, 0, 0.4857], ["Cu", "1b", "1/3", "2/3", 0.2054], ["Au", "1b", "1/3", "2/3", 0.7916], ["Ga", "1c", "2/3", "1/3", 0.2688], ["Ga", "1c", "2/3", "1/3", 0.6988]], "relaxed_in": "r²SCAN", "starting_structure": "a calculated one from the Open Quantum Materials Database"}, "values": {"mean_charges_e": {"Hf": 1.61, "Cu": -0.66, "Au": -1.65, "Ga": -0.45}, "charges_of_unlike_sites_e": {"Hf1": 1.7, "Hf2": 1.53, "Ga1": -0.72, "Ga2": -0.19}, "mean_basin_volumes_Å3": {"Hf": 14.6, "Cu": 15.7, "Au": 23.9, "Ga": 17.1}}, "ground_state": {"method": "r²SCAN", "program": "our DFT code", "energy_above_hull_meV_per_atom": 21, "magnetic_order": "none"}, "run_times": {"this_property": ["Our DFT code, r²SCAN single point with Bader charges (6 atoms, 972 k-points): 47 s on 4 vCPUs (AMD EPYC)."]}}